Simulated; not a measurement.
{"formula": "Sr8N4S", "space_group": "F-43m", "property": "band gap", "method": {"name": "HSE06, without phonons or spin–orbit coupling, but for the values that name the coupling", "program": "dft", "known_error": "In our tests on 150 semiconductors to which it gave 1 to 4 eV, HSE06 missed the measured gap by 0.3 eV on average, and was up to about 1 eV too narrow in ionic ones."}, "structure": {"cell": {"a": 11.255}, "sites": [["Sr", "16e", 0.1434, 0.1434, 0.1434], ["Sr", "16e", 0.6088, 0.6088, 0.6088], ["N", "16e", 0.3766, 0.3766, 0.3766], ["S", "4a", 0, 0, 0]], "relaxed_in": "r²SCAN+rVV10", "starting_structure": "a calculated one from the Alexandria database"}, "values": {"band_gap_eV": 1.06, "gap_type": "direct", "valence_top_at": "L", "conduction_bottom_at": "L", "least_direct_gap_eV": 1.06, "band_gap_with_spin_orbit_eV": 1.06}, "ground_state": {"method": "r²SCAN+rVV10", "program": "dft", "energy_above_hull_meV_per_atom": 70, "band_gap_eV": 0.8, "magnetic_order": "none"}, "notes_on_the_results": {"notes": ["Spin–orbit coupling doesn't change the gap in r²SCAN on this structure, and so is taken not to change HSE06's."]}, "run_times": {"this_property": ["HSE06 single point with band energies (13 atoms, 4×4×4 k-mesh, bands at 2 k-points): 38 s on 16 vCPUs (AMD EPYC).", "r²SCAN single point, 2 runs (13 atoms): 10 s (3×3×3 k-mesh) and 14 s (5×5×5 k-mesh) on 4 vCPUs (AMD EPYC).", "r²SCAN single point with band energies, 2 runs (13 atoms, 4×4×4 k-mesh): 15 s (bands at 28 k-points) and 21 s (bands at 34 k-points) on 4 vCPUs (AMD EPYC).", "r²SCAN+SOC single point with band energies (13 atoms, 4×4×4 k-mesh, with a search for the band edges over many further k-points): 23 s on 16 vCPUs (AMD EPYC).", "Together these used 20 vCPU-minutes.", "Of these, the runs added for a study of the band edges with spin–orbit coupling (methods run: r²SCAN, r²SCAN+SOC) used 10 vCPU-minutes.", "A calculation may also rest on runs that weren't added for it."]}}